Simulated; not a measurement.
{"formula": "Sc6N5", "space_group": "C2/m", "property": "surface energy and work function", "of": {"face": "(1 3 1)", "termination": "Sc6N5, with Sc6N5 at 2.26 Å beneath it as cut"}, "method": {"name": "r²SCAN on a slab", "program": "dft", "known_error": "In our r²SCAN tests, work functions were 0.2 eV too low on average and up to 0.7 (37 faces of 16 crystals), and five elements' mean surface energies within 21% of measurement; compounds' are untested."}, "notes": ["The surface stress is rough: in our test on one face of a metal, it went from 0.8 to 1.9 N/m with the mesh and the thickness.", "The cut breaks 39.2 Sc–Sc (3.11 to 3.34 Å) and 16.3 Sc–N (2.18 to 2.28 Å) bonds per nm², for the two new faces together.", "The slab is bare and stoichiometric. A learned potential (PET-OMat) chose its cut and starting positions, from which r²SCAN relaxed it. A reconstruction may have been missed, and no other thickness was tried."], "structure": {"cell": {"a": 5.537, "b": 9.57, "c": 5.535, "beta": 109.65}, "sites": [["Sc", "4i", 0.2388, 0, 0.7618], ["Sc", "8j", 0.2411, 0.1741, 0.2462], ["N", "2a", 0, 0, 0], ["N", "4g", 0, 0.3333, 0], ["N", "4h", 0, 0.1668, 0.5]], "relaxed_in": "r²SCAN", "starting_structure": "a calculated one, made by putting other elements into a structure from the Materials Project or the Crystallography Open Database and relaxing it with the learned potential PET-OMat", "slab": {"atoms": 55, "thickness_A": 11.3, "surface_cell": {"a": 7.13, "b": 9.05, "gamma": 71.5}}}, "values": {"surface_energy_J_per_m2": 1.37, "work_function_eV": 2.5, "tensile_surface_stress_averaged_over_directions_N_per_m": 2.8, "outer_atoms_move_out_from_slab_middle_A": {"Sc": -0.05, "N": -0.04}}, "ground_state": {"method": "r²SCAN", "program": "dft", "energy_above_hull_meV_per_atom": 0, "magnetic_order": "none"}, "run_times": {"this_property": ["The learned potential PET-OMat, first guess at the structure, which DFT may not use (11 atoms): 8 s on 4 vCPUs (Intel Xeon).", "The learned potential PET-OMat, screening and relaxations of candidate slabs, 3 runs (at most 112 atoms): from 30 s (1 face) to 3.9 min (17 faces) on 16 vCPUs (AMD EPYC), summing to 5.2 min.", "r²SCAN relaxation in a fixed cell (55 atoms, 24 k-points, cell with vacuum, 5 steps): 35 s on 16 vCPUs (AMD EPYC).", "r²SCAN relaxation in a fixed cell (55 atoms, 24 k-points, cell with vacuum, 5 steps): 4 s on one H100 GPU.", "r²SCAN single point, 4 runs: from 39 s (11 atoms, 1,566 k-points) to 74 s (55 atoms, 54 k-points, cell with vacuum) on 16 vCPUs (AMD EPYC), summing to 3.9 min.", "r²SCAN relaxation in a fixed cell (66 atoms, 24 k-points, cell with vacuum, 5 steps): 86 s on 16 vCPUs (AMD EPYC).", "r²SCAN single point, 2 runs: 65 s (22 atoms, 756 k-points) and 85 s (66 atoms, 54 k-points, cell with vacuum) on 16 vCPUs (AMD EPYC).", "Together these used 3.6 vCPU-hours and 4 s of an H100.", "These runs were for 3 cuts of its faces together."]}}